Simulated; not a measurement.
{"formula": "FeCo2Al4", "space_group": "I4/mmm", "property": "magnetic ordering temperature, exchange couplings and magnons", "method": {"name": "r²SCAN linear response, with a classical Monte Carlo", "program": "The DFT code and UppASD 6.0.2"}, "notes": ["The spins are turned slightly, with all the electrons free to relax, and the energy is mapped on E = −Σ J e·e over pairs of unit vectors, so a positive J favours parallel spins.", "The Curie–Weiss temperature is much rougher than an ordering temperature, and can have the wrong sign where couplings compete.", "A coupling's neighbours are the number of such pairs that an atom of its first site has, on average.", "The remaining notes are on the crystal's structure and ground state.", "r²SCAN puts the magnetic metals Cr, Fe and Co too low in energy beside many of their compounds, so one that has been made can seem unstable, most of all where that element is among its competing phases.", "r²SCAN can give a metal moments that are too large, or that the real one lacks, and can choose the wrong order."], "caution": "Some of these results are doubtful; see the notes after them.", "structure": {"cell": {"a": 5.644, "c": 5.737}, "sites": [["Fe", "2a", 0, 0, 0], ["Co", "4c", 0, 0.5, 0], ["Al", "8f", 0.25, 0.25, 0.25]], "relaxed_in": "r²SCAN", "starting_structure": "a calculated one from the Alexandria database"}, "values": {"curie_temperature_K": 763, "mean_field_temperature_K": 966, "curie_weiss_temperature_K": -949, "model_keeps_the_order": true, "magnon_bandwidth_meV": 783, "mean_spins_with_what_they_induce_μB": {"Fe": 1.11, "Co": 0.67}, "chief_couplings": [{"pair": "Fe–Co", "distance_Å": 2.82, "neighbours": 4, "spins": "opposed", "J_meV": -49.7}, {"pair": "Fe–Co", "distance_Å": 4.02, "neighbours": 8, "spins": "opposed", "J_meV": -13.5}, {"pair": "Co–Co", "distance_Å": 2.87, "neighbours": 2, "spins": "parallel", "J_meV": 7.0}, {"pair": "Co–Co", "distance_Å": 3.99, "neighbours": 4, "spins": "parallel", "J_meV": -9.0}, {"pair": "Co–Co", "distance_Å": 5.74, "neighbours": 2, "spins": "parallel", "J_meV": 8.4}, {"pair": "Fe–Fe", "distance_Å": 4.91, "neighbours": 8, "spins": "parallel", "J_meV": 5.2}, {"pair": "Fe–Fe", "distance_Å": 5.64, "neighbours": 4, "spins": "parallel", "J_meV": -12.7}]}, "ground_state": {"method": "r²SCAN", "program": "dft", "energy_above_hull_meV_per_atom": 90, "magnetic_order": "ferrimagnetic"}, "notes_on_the_results": {"notes": ["In this calculation it is a metal.", "All of one atom's couplings add up to: Fe +350, Co +180 meV. In such a sum each counts as positive where it favours this order. The model fades them out between 12 and 24 Å, and each sum is of the faded ones, though the chief couplings are given whole. In the model, parallel spins lie 235 meV per spin above this order, with the structure held.", "In the model this order is stable against every small turn, so no spiral, canting or other order lies lower.", "Moments this small change their size as they turn, which the model leaves out, so the temperatures may be wrong by a factor of two or more. In a ferrimagnet the Curie–Weiss temperature describes only the susceptibility far above the transition, and says little about the transition itself.", "The magnons are from linear spin-wave theory without anisotropy, and the long waves' energy doesn't go as the square of their wavevector, so no stiffness is given for them. The higher magnons would be broadened by the electrons' spin flips. The model holds these small moments at a fixed size, so its magnons may be far off.", "The response is on a k-mesh of 1,000 points, with a smearing of 0.1 eV.", "A metal's distant couplings converge slowly. In our test on 142 metals of up to 16 atoms, by the force theorem, a k-mesh 1.5 times as fine, with the couplings faded out by 36 Å, changed the mean-field temperature by a median 1%. It changed those stiffnesses and magnon speeds that we would give as values by a median 3%, and one in ten by over 14%, and it reversed the order's stability against small turns in 9 of the metals."]}, "run_times": {"this_property": ["r²SCAN single point (7 atoms, 192 k-points, spin-polarised, light settings): 7 s on 4 vCPUs (AMD EPYC).", "r²SCAN single point with exchange couplings (7 atoms, 10×10×10 k-mesh, spin-polarised): 8.4 min on 4 vCPUs (Intel Xeon).", "UppASD, classical Heisenberg Monte Carlo temperature scan with the model's ground state and spin waves (3 spins and 2,850 couplings per cell, supercells of some thousands of spins): 8.6 min on 4 vCPUs (AMD EPYC).", "Together these used 68 vCPU-minutes."]}}